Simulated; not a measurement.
{"formula": "YFeO3", "space_group": "C2/m", "property": "magnetic ground state among collinear orders", "method": {"name": "r²SCAN+U (U = 2.5 eV on Fe)", "program": "dft", "known_error": "On oxides and halides with a U in our tests, it told rightly whether a magnet has a net moment or is an antiferromagnet in 158 of 184, missed measured ordered moments by 0.3 μB on average, and gave an order to 10 of 11 that really have none. Its competing phases and elements may have used any of our builds. Put on one zero, their energies agreed within 0.13 meV per atom in nine of ten, but about one magnetic run in fifty ended in another state."}, "notes": ["The moments are spins alone, and a site's is that within a sphere whose radius is about 0.4 of its atom's shortest bond.", "A label such as O1 counts that element's sites, in the structure's order.", "In our tests on oxides, the gap in r²SCAN with a U missed measured ones by 0.5 eV on average, and was about as often too wide as too narrow."], "caution": "Some of these results are doubtful; see the notes after them.", "structure": {"cell": {"a": 9.534, "b": 4.214, "c": 7.09, "beta": 114.96}, "sites": [["Y", "4i", 0.0528, 0, 0.3016], ["Fe", "4i", 0.3222, 0, 0.9234], ["O", "4i", 0.1612, 0, 0.6404], ["O", "4i", 0.1663, 0, 0.0473], ["O", "4i", 0.4816, 0, 0.8054]], "relaxed_in": "r²SCAN+U (U = 2.5 eV on Fe)", "starting_structure": "a calculated one from the Alexandria database"}, "values": {"magnetic_order": "antiferromagnetic", "kind_of_order_is_decided_in_this_method": true, "net_moment_μB_per_formula_unit": 0.0, "site_moments_μB": {"Fe": [3.91, -3.91], "O1": [0.13, -0.13], "O2": [0.1, -0.1], "O3": [0.18, -0.18]}, "list_of_orders": [{"order": "the ground state's order (spins opposed in half of the Fe–Fe pairs at 2.97 Å, none at 3.10 Å, all at 4.23 Å, all at 6.53 Å and 2/3 at 6.68 Å)", "energy_meV_per_magnetic_atom": -74}, {"order": "spins opposed in half of the Fe–Fe pairs at 2.97 Å, none at 3.10 Å, all at 4.23 Å, all at 6.53 Å and 1/3 at 6.68 Å", "energy_meV_per_magnetic_atom": -73}, {"order": "spins opposed in half of the Fe–Fe pairs at 2.97 Å, none at 3.10 Å, all at 4.23 Å, none at 6.53 Å and 2/3 at 6.68 Å", "energy_meV_per_magnetic_atom": -73}, {"order": "spins opposed in half of the Fe–Fe pairs at 2.97 Å, all at 3.10 Å, all at 4.23 Å, all at 6.53 Å and 2/3 at 6.68 Å", "energy_meV_per_magnetic_atom": -72}, {"order": "parallel spins", "energy_meV_per_magnetic_atom": 0}]}, "ground_state": {"method": "r²SCAN+U", "program": "dft", "energy_above_hull_meV_per_atom": 121}, "notes_on_the_results": {"notes": ["By their coarse meshes of k-points, the list's energies can be several meV off.", "The crystal lies 121 meV per atom above another structure of this formula, a measured one (COD 2101386) in space group Pnma.", "Spins are opposed in half of the Fe–Fe pairs at 2.96 Å and in none at 3.09 Å. The spins form (110) layers 1.4 to 2.4 Å apart, two up and two down. The pairs that O bridges at over 140° are Fe–O–Fe at 4.21 Å (170°), all opposed.", "This is the lowest state found from 15 collinear starts. The list's distances and energies, per Fe, are from rougher runs with fewer k-points, on the structure relaxed from parallel spins. With the two compared states relaxed and with the full k-points, this state lies 75 meV per Fe below parallel spins. The list leaves out further states, from −72 up."]}}